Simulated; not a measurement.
{"formula": "VPdAu6", "space_group": "P4/mmm", "property": "plasma frequency and Fermi velocity", "method": {"name": "r²SCAN", "program": "The DFT code and BoltzTraP2 26.3.1", "known_error": "In our tests on 28 metals, its plasma frequencies missed the measured ones by 13% in the median and were mostly too high, most of all in the magnets Fe and FeSn, at 1.7 and 2.6 times the measured."}, "notes": ["BoltzTraP2 interpolated the bands from 856 irreducible k-points. The sums over the Fermi surface are at 300 K, without spin–orbit coupling, averaged over magnetic domains. The plasma frequency is Drude's, unscreened. All electrons are taken to have one mean free path λ, which isn't calculated. Correlations that make electrons heavier are left out.", "These are the figures of the magnetic order that is given, and can change much with that order.", "The remaining notes are on the crystal's structure and ground state.", "r²SCAN can give a metal moments that are too large, or that the real one lacks, and can choose the wrong order."], "caution": "The crystal's structure or ground state is in some doubt; see the notes after the results.", "values": {"plasma_frequency_eV": 1.82, "rms_fermi_velocity_1e5_m_per_s": 1.87, "resistivity_times_mean_free_path_1e-16_ohm_m2": 33.3, "lowest_plasma_frequency_eV": 1.58, "highest_plasma_frequency_eV": 2.22, "resistivity_times_mean_free_path_along_best_axis_1e-16_ohm_m2": 23.5, "resistivity_times_mean_free_path_along_worst_axis_1e-16_ohm_m2": 42.0}, "structure": {"cell": {"a": 5.898, "c": 3.902}, "sites": [["V", "1a", 0, 0, 0], ["Pd", "1c", 0.5, 0.5, 0], ["Au", "2f", 0, 0.5, 0], ["Au", "4k", 0.2462, 0.2462, 0.5]], "relaxed_in": "r²SCAN", "starting_structure": "a calculated one from the Alexandria database"}, "ground_state": {"method": "r²SCAN", "program": "dft", "energy_above_hull_meV_per_atom": 58, "magnetic_order": "antiferromagnetic"}, "notes_on_the_results": {"notes": ["The plasma frequency is 1.58 eV in the ab plane and 2.22 along c, with a root mean square of 1.82. On their own k-mesh, these sums have 0.62 states per eV and atom at the Fermi level.", "The resistivity times λ is 42.0 × 10⁻¹⁶ Ω m² in the ab plane and 23.5 along c, with a harmonic mean of 33.3.", "The remaining notes are on the crystal's structure and ground state.", "In its magnetic order, a distortion strains the crystal by up to 0.6%, which is averaged out in the structure that is given."]}, "run_times": {"this_property": ["r²SCAN single point with band energies, 10 runs (16 atoms, 360 k-points, spin-polarised): from 49 s (bands at 58 k-points) to 2.2 min (bands at 320 k-points) on 16 vCPUs (AMD EPYC), summing to 15 min.", "BoltzTraP2, band interpolation and Boltzmann transport, 4 runs (16 atoms, 20 bands): from 5 s (58 irreducible k-points) to 7 s (856 irreducible k-points) on 4 vCPUs (AMD EPYC), summing to 22 s.", "Together these used 4.1 vCPU-hours."]}}